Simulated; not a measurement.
{"formula": "C6H4PbS2", "space_group": "P2_1/c", "property": "spin–orbit splittings at the band edges", "method": {"name": "r²SCAN with spin–orbit coupling", "program": "dft", "known_error": "In our tests on 11 semiconductors with no atom heavier than tellurium, r²SCAN's split-off energies were typically 5% under the measured ones (in Carrier and Wei, arXiv:cond-mat/0403409), while its gaps are usually too narrow, and its spin splittings have had only one test against measurement (Sakano et al., arXiv:1205.3005)."}, "notes": ["The bands, and so the gap, were made self-consistent with spin–orbit coupling, with no atom moved.", "The crystal has an inversion, which with time reversal keeps every level twofold, so no band's spins are split.", "Coordinates of k are in the reciprocal axes of the conventional cell.", "The remaining notes are on the crystal's structure and ground state.", "Without spin–orbit coupling, the gap in r²SCAN+rVV10 of a compound of Pb, Bi or Po can be far wider than the real one, as it is in PbTe and Bi₂Te₃.", "With spin–orbit coupling a gap in r²SCAN+rVV10 is usually too narrow, so it needn't be nearer the real one than the gap without."], "structure": {"cell": {"a": 7.41, "b": 5.157, "c": 17.494, "beta": 92.41}, "sites": [["Pb", "4e", 0.2485, 0.1281, 0.2496], ["C", "4e", 0.0484, 0.6817, 0.9459], ["C", "4e", 0.0532, 0.5346, 0.0774], ["C", "4e", 0.1015, 0.7149, 0.0222], ["C", "4e", 0.398, 0.1869, 0.9607], ["C", "4e", 0.4399, 0.2165, 0.0383], ["C", "4e", 0.4579, 0.53, 0.4213], ["H", "4e", 0.0876, 0.6756, 0.4041], ["H", "4e", 0.1813, 0.6174, 0.5392], ["H", "4e", 0.3168, 0.1654, 0.4315], ["H", "4e", 0.3931, 0.113, 0.5676], ["S", "4e", 0.1211, 0.5866, 0.1742], ["S", "4e", 0.4013, 0.5801, 0.3234]], "relaxed_in": "r²SCAN+rVV10", "starting_structure": "a measured one from the Crystallography Open Database"}, "values": {"r²SCAN_gap_without_the_coupling_eV": 1.38, "r²SCAN_gap_with_the_coupling_eV": 1.11, "valence_top_at": "near k = (0.15, 0.44, 0.33)", "conduction_bottom_at": "Γ", "valence_spin_splitting_meV": 0, "valence_spin_splitting_coefficient_α_eV_Å": 0, "conduction_spin_splitting_meV": 0, "conduction_spin_splitting_coefficient_α_eV_Å": 0}, "ground_state": {"method": "r²SCAN+rVV10", "program": "dft", "energy_above_hull_meV_per_atom": 177, "magnetic_order": "none"}, "notes_on_the_results": {"notes": ["Without the coupling, neither edge is a threefold level that lies clear of the other bands, so no split-off energy is given."]}, "run_times": {"this_property": ["r²SCAN single point, 2 runs (52 atoms): 8 s (18 k-points) and 19 s (60 k-points) on 16 vCPUs (AMD EPYC).", "r²SCAN single point with band energies, 3 runs (52 atoms, 18 k-points): from 13 s (bands at 21 k-points) to 19 s (bands at 41 k-points) on 16 vCPUs (AMD EPYC), summing to 45 s.", "r²SCAN+SOC single point with band energies (52 atoms, 18 k-points, with a search for the band edges over many further k-points): 32 s on 16 vCPUs (AMD EPYC).", "Together these used 28 vCPU-minutes."]}}